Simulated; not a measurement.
{"formula": "Li2SO4·H2O", "space_group": "P2_1", "property": "an insulator's quasiparticle gap, as photoemission measures it", "method": {"name": "G₀W₀, starting from the crystal as relaxed in r²SCAN", "program": "dft", "settings": {"start": "PBE"}, "as_run": ["G₀W₀ from PBE, by the DFT code, on the structure that r²SCAN relaxed in the DFT code, with the screening's full dependence on frequency and without spin–orbit coupling or phonons."], "by_quantity": ["band gap, least direct gap: G₀W₀ from PBE"], "in_general": "One step of many-body perturbation theory corrects a starting functional's band edges for screened exchange and correlation. Excitons, phonons and spin–orbit coupling, which usually lower absorption edges, are left out. Started from r²SCAN it averaged 0.1 eV above 24 simple solids' measured gaps, and started from HSE06 0.3, scattering by 0.2. From r²SCAN, shallow filled d levels left gaps too narrow, by 1.4 eV in CuCl and 0.5 in ZnO, probably partly because our basis is incomplete. The DFT code calculates the quasiparticle levels. Our own scripts extrapolate them in plane waves and k-points, interpolate the corrections onto the crystal's denser bands, and for heavy atoms may estimate spin–orbit coupling from its effect in r²SCAN.", "caveats": ["One step of GW depends on its start. From PBE it usually leaves gaps too narrow, most with shallow filled d levels, or where it more than doubles PBE's gap."]}, "notes": ["G₀W₀ from PBE, by the DFT code, on the structure that r²SCAN relaxed in the DFT code, with the screening's full dependence on frequency and without spin–orbit coupling or phonons."], "caution": "Some of these results are doubtful; see the notes after them.", "values": {"band_gap_by_G₀W₀_from_PBE_in_eV": 9.48, "least_direct_gap_by_G₀W₀_from_PBE_in_eV": 9.48, "excess_of_the_least_direct_gap_over_the_band_gap_by_G₀W₀_from_PBE_in_eV": 0}, "structure": {"cell": {"a": 5.457, "b": 4.822, "c": 8.134, "beta": 107.04}, "sites": [["Li", "2a", 0.0593, 0, 0.3953], ["Li", "2a", 0.1958, 0.51, 0.0067], ["H", "2a", 0.4714, 0.8897, 0.3152], ["H", "2a", 0.4926, 0.633, 0.5489], ["S", "2a", 0.2088, 0.0125, 0.7918], ["O", "2a", 0.0649, 0.1243, 0.6209], ["O", "2a", 0.1025, 0.1336, 0.9241], ["O", "2a", 0.1759, 0.707, 0.7899], ["O", "2a", 0.4136, 0.9631, 0.4088], ["O", "2a", 0.481, 0.0868, 0.8289]], "relaxed_in": "r²SCAN", "starting_structure": "a measured one from the Crystallography Open Database"}, "notes_on_the_results": {"notes": ["Band gap by G₀W₀: 9.48 eV, direct, at Γ. Other k-points, in another valley or along a flat band, lie so near an edge in energy that whether the gap is direct is too close to tell. Taken at face value, the valence band is 0.01 eV lower at the zone-boundary point k = (0, 0.5, 0) than at Γ. Here k is in the reciprocal axes of the conventional cell.", "In PBE, G₀W₀'s two edge states lie 5.89 eV apart. With bare exact exchange in place of PBE's exchange and correlation they would lie 16.1 eV apart, so screening takes back 6.7 eV. The quasiparticles' weights Z are 0.81 at the top and 0.88 at the bottom.", "Convergence: 32 k-points, with the screening and the empty bands cut off at 100 eV, give an unconverged 8.80 eV. Extrapolating the mesh, from 16 and 32 points, changes that by 0.00 eV. Extrapolating the basis, by runs with harder PAW files and cutoffs of up to 260 eV on a coarser mesh, and by a remainder that is fitted to higher cutoffs in small cells, changes it by +0.69 eV. The numerical error is about ±0.10 eV, mostly from the basis."], "on_the_method": {"caveats": ["The numerical error is about ±0.10 eV, mostly from the basis."], "uncertainty_of_the_calculation": {"band gap": "0.1 eV"}}}, "run_times": {"this_calculation": ["G₀W₀@PBE quasiparticle energies with their ground state, 4 runs (20 atoms): from 25 s (4 k-points, 509 bands, 100 eV screening cutoff) to 3.4 min (4 k-points, 1,029 bands, 165 eV screening cutoff) on 4 vCPUs (AMD EPYC), summing to 7.7 min.", "G₀W₀@PBE quasiparticle energies with their ground state, 2 runs (20 atoms): 3.5 min (32 k-points, 509 bands, 100 eV screening cutoff) and 6.2 min (4 k-points, 1,992 bands, 260 eV screening cutoff) on 16 vCPUs.", "r²SCAN single point with band energies (20 atoms, 48 k-points, bands at 10 k-points): 6 s on 4 vCPUs (AMD EPYC).", "Together these used 3.1 vCPU-hours."]}}